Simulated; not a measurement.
{"formula": "BaCaRu2O8", "space_group": "R-3", "property": "relaxed structure and formation energy", "method": {"name": "r²SCAN", "program": "dft", "known_error": "On oxides and halides in our tests, it missed measured formation enthalpies by 0.07 eV per atom and volumes by 1% on average. Its competing phases and elements may have used any of our builds. Put on one zero, their energies agreed within 0.13 meV per atom in nine of ten, but about one magnetic run in fifty ended in another state."}, "notes": ["A learned potential took the relaxation's first steps, and DFT finished it. No distortion of lower symmetry was looked for, except any that an order of spins or orbitals brings, so the crystal may be unstable against one.", "The hull is built from a list of measured and predicted phases of these elements, in the same method. Most of those were relaxed by a learned potential and then loosely by DFT, which in a few left the potential's cell as it was.", "In our tests the cohesive energies of 22 transition metals missed by 0.4 eV per atom on average, and a compound carries its elements' errors in proportion.", "A label such as O1 counts that element's sites, in the structure's order.", "The formation energy is relative to bcc Ba, fcc Ca, hcp Ru and O₂ molecules.", "Our list of phases has no other structure of this formula, so none was compared.", "Its gap is called direct or indirect in the zone of the magnetic cell, which is twice as large as the crystal's primitive cell and folds its bands.", "The calculation leaves out spin–orbit coupling, which is strong on Ru, and can change or remove the moments, and with them the order and any gap.", "r²SCAN can choose the wrong magnetic order, or give one to a crystal that really has none."], "caution": "Some of these results are doubtful; see the notes after them.", "structure": {"cell": {"a": 5.374, "c": 22.233}, "sites": [["Ba", "3a", 0, 0, 0], ["Ca", "3b", 0, 0, 0.5], ["Ru", "6c", 0, 0, 0.2464], ["O", "6c", 0, 0, 0.3262], ["O", "18f", 0.0028, 0.3574, 0.4387]], "relaxed_in": "r²SCAN", "before_relaxation": {"source": "a calculated one from the Alexandria database", "space_group": "R-3", "cell": {"a": 5.453, "c": 22.781}, "sites": [["Ba", "3a", 0, 0, 0], ["Ca", "3b", 0, 0, 0.5], ["Ru", "6c", 0, 0, 0.2469], ["O", "6c", 0, 0, 0.3259], ["O", "18f", 0.0055, 0.3551, 0.4385]]}}, "values": {"formation_energy_eV_per_atom": -1.737, "energy_above_hull_meV_per_atom": 86, "cohesive_energy_eV_per_atom": 5.02, "band_gap_eV": 1.24, "gap_is_direct": true, "least_direct_gap_eV": 1.24, "density_g_per_cm3": 4.55, "volume_Å3_per_atom": 15.45, "magnetic_order": "antiferromagnetic", "kind_of_order_is_decided_in_this_method": true, "net_moment_μB_per_formula_unit": 0.0, "dimensions_of_bonding": 3, "is_polar": false, "nearest_neighbours_Å": {"Ru–O": 1.77, "Ca–O": 2.35, "Ba–O": 2.92}, "neighbours": {"Ba": "12 O (6 at 2.92 and 6 at 3.11 Å) [BaO₁₂ cuboctahedron]", "Ca": "6 O at 2.35 Å [CaO₆ octahedron]", "Ru": "4 O at 1.77 Å [RuO₄ tetrahedron, angles 103 to 115°]", "O1": "1 Ru at 1.77 Å and 3 Ba at 3.11 Å", "O2": "1 Ru at 1.77 Å, 1 Ca at 2.35 Å and 1 Ba at 2.92 Å"}, "shortest_distances_of_other_pairs_Å": {"Ca–Ru": 3.57, "Ba–Ru": 3.65}, "lowest_mixture_of_other_formulas": [{"formula": "Ca2Ru2O7", "space_group": "Ima2", "share_of_atoms": 0.367, "formation_energy_eV_per_atom": -1.983, "structure_is_by_analogy": true}, {"formula": "BaRu2O6", "space_group": "P-31m", "share_of_atoms": 0.3, "formation_energy_eV_per_atom": -1.666, "structure_is_by_analogy": true}, {"formula": "Ba3CaRu2O9", "space_group": "P6_3/mmc", "share_of_atoms": 0.25, "formation_energy_eV_per_atom": -2.377, "structure_is_from": "the Materials Project"}, {"formula": "O2", "space_group": "C2/m", "share_of_atoms": 0.083, "formation_energy_eV_per_atom": -0.028, "structure_is_from": "the Materials Project"}], "energy_above_that_mixture_meV_per_atom": 86}, "notes_on_the_results": {"notes": ["Through its 12 O, Ba shares edges with 6 Ba and 6 Ru, and corners with 6 Ca. Through its 6 O, Ca shares corners with 6 Ba and 6 Ru. Through its 4 O, Ru shares edges with 3 Ba, and corners with 3 Ca.", "Without a U, the gap in r²SCAN of a compound with moments on an open d shell can be several times too narrow."]}, "run_times": {"relaxation_and_ground_state": ["The learned potential PET-MAD, first guess at the structure, which DFT may not use (12 atoms): 11 s on 4 vCPUs (AMD EPYC).", "r²SCAN single point, 10 runs: from 7 s (12 atoms, 32 k-points, light settings) to 19 s (24 atoms, 16 k-points, spin-polarised, light settings) on 4 vCPUs (AMD EPYC), summing to 2.2 min.", "r²SCAN single point, 3 runs (spin-polarised): from 7 s (12 atoms, 196 k-points) to 11 s (24 atoms, 98 k-points) on 16 vCPUs (AMD EPYC), summing to 28 s.", "r²SCAN relaxation (12 atoms, 81 k-points, spin-polarised, 6 steps): 11 s on 16 vCPUs (AMD EPYC).", "r²SCAN single point with band energies, 2 runs (24 atoms, 98 k-points, spin-polarised): 19 s (bands at 42 k-points) and 25 s (bands at 54 k-points) on 16 vCPUs (AMD EPYC).", "Together these used 32 vCPU-minutes."]}}